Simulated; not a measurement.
{"formula": "CaNi2Si", "space_group": "P6_3/mmc", "property": "vacancy", "of": {"defect": "Ni vacancy", "charge": 0}, "method": {"name": "r²SCAN supercell, relaxed in a fixed cell", "program": "dft", "known_error": "In 25 pure metals the vacancy's energy was 0.3 eV from the measured one on average and up to 1.1 eV off; no alloy or metallic compound was checked, and of magnetic compounds only two oxides, whose O vacancies were 0.3 and 0.9 eV too high."}, "notes": ["It is in a supercell of 56 atoms that repeats every 10.5 Å.", "In the compound the chemical potential of Ni is at most its element's, and wherever it is lower, the vacancy costs less by as much."], "structure": {"cell": {"a": 3.958, "c": 9.859}, "sites": [["Ca", "2c", "1/3", "2/3", 0.25], ["Ni", "4f", "1/3", "2/3", 0.5385], ["Si", "2a", 0, 0, 0]], "relaxed_in": "r²SCAN", "starting_structure": "a measured one from the Crystallography Open Database"}, "values": {"formation_energy_with_its_atom_put_in_its_element_eV": 0.93, "the_same_with_no_atom_moved_eV": 1.15, "element_as": "ferromagnetic fcc Ni (space group Fm-3m)", "change_of_net_moment_muB": 0.0}, "ground_state": {"method": "r²SCAN", "program": "dft", "energy_above_hull_meV_per_atom": 0, "magnetic_order": "none"}, "notes_on_the_results": {"notes": ["Relaxing moves the nearest atoms: 3 Si by 0.07 Å outwards; 3 Ni by 0.08 Å inwards.", "A learned potential (PET-OMat) gave DFT its first guess, and found no other low minimum by pushing the atoms around this vacancy."]}, "run_times": {"this_property": ["The learned potential PET-OMat, relaxations of a supercell with a vacancy (55 atoms, 1 defect position): 24 s on 16 vCPUs (AMD EPYC).", "r²SCAN relaxation in a fixed cell, 2 runs (3×3×3 k-mesh, 4 steps): 48 s (55 atoms) and 78 s (56 atoms) on 16 vCPUs (AMD EPYC).", "r²SCAN single point, 5 runs: from 60 s (55 atoms, 3×3×3 k-mesh) to 5.3 min (55 atoms, 180 k-points) on 16 vCPUs (AMD EPYC), summing to 12 min.", "r²SCAN single point (8 atoms, 189 k-points): 22 s on 4 vCPUs (AMD EPYC).", "Together these used 3.8 vCPU-hours.", "Its runs, timed or not, include those on the perfect crystal, but not any shared ones behind its element's energy."]}}